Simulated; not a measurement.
{"formula": "Cs2Hg2ThI6", "space_group": "C2/m", "property": "relaxed structure and formation energy", "method": {"name": "r²SCAN+rVV10", "program": "our DFT code"}, "notes": ["The values with spin–orbit coupling rest on a further run, with no atom moved. All the others leave it out. In our tests on ThN and ThTe, the coupling raised the formation energy by 0.01 eV per atom in our DFT code, but by 0.06 and 0.03 in VASP.", "The hull is built from a list of measured and predicted phases of these elements, in the same method. Most of those were relaxed by a learned potential and then loosely by DFT, which in a few left the potential's cell as it was.", "In our tests the cohesive energies of Th to Cm missed by up to 1 eV per atom.", "A label such as I1 counts that element's sites, in the structure's order.", "The formation energy is relative to bcc Cs, solid Hg, fcc Th and solid I₂.", "Our list of phases has no other structure of this formula, so none was compared.", "Thorium has no stable isotope, so this crystal is radioactive.", "The gap of a halide in r²SCAN+rVV10 is typically 25 to 35% too narrow, by our tests."], "caution": "Some of these results are doubtful; see the notes after them.", "structure": {"cell": {"a": 9.225, "b": 17.224, "c": 7.498, "beta": 120.71}, "sites": [["Cs", "4g", 0, 0.3216, 0], ["Hg", "4h", 0, 0.192, 0.5], ["Th", "2a", 0, 0, 0], ["I", "4i", 0.2046, 0, 0.7794], ["I", "8j", 0.2453, 0.1271, 0.2791]], "relaxed_in": "r²SCAN+rVV10", "before_relaxation": {"source": "a calculated one from the Alexandria database", "space_group": "C2/m", "cell": {"a": 9.342, "b": 16.608, "c": 9.258, "beta": 114.44}, "sites": [["Cs", "4g", 0, 0.3313, 0], ["Hg", "4h", 0, 0.1912, 0.5], ["Th", "2a", 0, 0, 0], ["I", "4i", 0.187, 0, 0.7921], ["I", "8j", 0.2197, 0.132, 0.2124]]}}, "values": {"formation_energy_eV_per_atom": -1.227, "energy_above_hull_meV_per_atom": 114, "cohesive_energy_eV_per_atom": 2.87, "band_gap_eV": 2.62, "gap_is_direct": false, "least_direct_gap_eV": 2.78, "density_g_per_cm3": 5.38, "volume_Å3_per_atom": 46.56, "magnetic_order": "none", "formation_energy_with_spin_orbit_eV_per_atom": -1.203, "band_gap_with_spin_orbit_eV": 2.52, "least_direct_gap_with_spin_orbit_eV": 2.64, "dimensions_of_bonding": 3, "is_polar": false, "nearest_neighbours_Å": {"Th–I": 3.08, "Hg–I": 3.6, "Cs–I": 3.87}, "neighbours": {"Cs": "6 I (2 at 3.87, 2 at 3.96 and 2 at 3.98 Å) and 4 Hg (2 at 4.21 and 2 at 4.36 Å) [2 more I at 4.75 Å]", "Hg": "6 I (2 at 3.60, 2 at 3.74 and 2 at 3.85 Å) and 4 Cs (2 at 4.21 and 2 at 4.36 Å)", "Th": "6 I at 3.08 Å [ThI₆ octahedron, angles 86 to 94°]", "I1": "1 Th at 3.08 Å, 2 Hg at 3.85 Å and 2 Cs at 3.87 Å", "I2": "1 Th at 3.08 Å, 2 Hg at 3.60 and 3.74 Å and 2 Cs at 3.96 and 3.98 Å"}, "lowest_mixture_of_other_formulas": [{"formula": "Cs2ThI6", "space_group": "Fm-3m", "share_of_atoms": 0.818, "formation_energy_eV_per_atom": -1.638, "structure_is_from": "OQMD"}, {"formula": "Hg", "share_of_atoms": 0.182}], "energy_above_that_mixture_meV_per_atom": 114}, "notes_on_the_results": {"notes": ["DFT reaches this structure both by itself and after a learned potential has taken the relaxation's first steps. No distortion of lower symmetry was looked for, except any that an order of spins or orbitals brings, so the crystal may be unstable against one.", "The crystal's relaxation moved far from the starting structure.", "Through its 6 I, Hg shares edges with 3 Hg and 2 Th, and corners with 2 Th. Through its 6 I, Th shares edges with 4 Hg, and corners with 4 Hg. That count leaves out Cs.", "The crystal's strongest bonds, judged by their lengths, formed layers before its relaxation, and now form a three-dimensional network. A bond that joins them, Hg–I, has shortened from 4.10 to 3.60 Å.", "No moments survive from a start with parallel spins.", "The band gap is indirect, from the zone-boundary point k = (0, 1, 0) to the zone-boundary point k = (0, 0, 0.5). The least direct gap lies at the zone-boundary point k = (0, 1, 0). Here k is in the reciprocal axes of the conventional cell."], "on_the_method": {"known_error": "On compounds with a large volume per atom in our tests, it missed measured formation enthalpies by 0.06 eV per atom and volumes by 1.7% on average. Its competing phases and elements may have used any of our builds. Put on one zero, their energies agreed within 0.13 meV per atom in nine of ten, but about one magnetic run in fifty ended in another state."}}, "run_times": {"relaxation_and_ground_state": ["The learned potential PET-MAD, first guess at the structure, which DFT may not use (11 atoms): 24 s on 4 vCPUs (Intel Xeon).", "Our DFT code, r²SCAN+rVV10 single point, 3 runs (11 atoms): from 13 s (16 k-points) to 29 s (20 k-points, spin-polarised) on 4 vCPUs (Intel Xeon), summing to 71 s.", "Our DFT code, r²SCAN+rVV10 relaxation, 5 runs (11 atoms): from 7 s (3×3×3 k-mesh, 2 steps) to 31 s (20 k-points, 11 steps) on 16 vCPUs (Intel Xeon), summing to 93 s.", "Our DFT code, r²SCAN+rVV10 single point with band energies, 2 runs (11 atoms, 3×3×3 k-mesh): 13 s (bands at 20 k-points) and 24 s (bands at 66 k-points) on 16 vCPUs (Intel Xeon).", "Our DFT code, r²SCAN+rVV10+SOC single point with band energies (11 atoms, 16 k-points, bands at 10 k-points): 33 s on 16 vCPUs (Intel Xeon).", "Together these used 50 vCPU-minutes."]}}